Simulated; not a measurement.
{"formula": "SrPtZn2", "space_group": "R-3m", "property": "plasma frequency and Fermi velocity", "method": {"name": "r²SCAN", "program": "The DFT code and BoltzTraP2 26.3.1", "known_error": "In our tests on 28 metals, its plasma frequencies missed the measured ones by 13% in the median and were mostly too high, most of all in the magnets Fe and FeSn, at 1.7 and 2.6 times the measured."}, "notes": ["BoltzTraP2 interpolated the bands from 638 irreducible k-points. The sums over the Fermi surface are at 300 K, without spin–orbit coupling. The plasma frequency is Drude's, unscreened. All electrons are taken to have one mean free path λ, which isn't calculated. Correlations that make electrons heavier are left out."], "caution": "The crystal's structure or ground state is in some doubt; see the notes after the results.", "values": {"plasma_frequency_eV": 5.36, "rms_fermi_velocity_1e5_m_per_s": 7.35, "resistivity_times_mean_free_path_1e-16_ohm_m2": 14.1, "lowest_plasma_frequency_eV": 2.63, "highest_plasma_frequency_eV": 6.3, "resistivity_times_mean_free_path_along_best_axis_1e-16_ohm_m2": 10.7, "resistivity_times_mean_free_path_along_worst_axis_1e-16_ohm_m2": 38.4}, "structure": {"cell": {"a": 4.355, "c": 16.055}, "sites": [["Sr", "3a", 0, 0, 0], ["Pt", "3b", 0, 0, 0.5], ["Zn", "6c", 0, 0, 0.1971]], "relaxed_in": "r²SCAN", "starting_structure": "a calculated one from the Alexandria database"}, "ground_state": {"method": "r²SCAN", "program": "dft", "energy_above_hull_meV_per_atom": 26, "magnetic_order": "none"}, "notes_on_the_results": {"notes": ["The plasma frequency is 6.30 eV in the ab plane and 2.63 along c, with a root mean square of 5.36. On their own k-mesh, these sums have 0.45 states per eV and atom at the Fermi level.", "The resistivity times λ is 10.7 × 10⁻¹⁶ Ω m² in the ab plane and 38.4 along c, with a harmonic mean of 14.1.", "The remaining notes are on the crystal's structure and ground state.", "The crystal lies 26 meV per atom above another structure of this formula, one built by analogy with a form of CaPtZn₂, in space group Pnma."]}, "run_times": {"this_property": ["r²SCAN single point with band energies, 4 runs (4 atoms, 675 k-points): from 14 s (bands at 320 k-points) to 31 s (bands at 264 k-points) on 4 vCPUs (Intel Xeon), summing to 89 s.", "r²SCAN single point with band energies (4 atoms, 675 k-points, bands at 638 k-points): 9 s on 16 vCPUs (Intel Xeon).", "BoltzTraP2, band interpolation and Boltzmann transport, 3 runs (4 atoms, 3 bands): from 6 s (264 irreducible k-points) to 8 s (638 irreducible k-points) on 4 vCPUs (AMD EPYC), summing to 21 s.", "Together these used 9.7 vCPU-minutes."]}}